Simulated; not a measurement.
{"formula": "Na2Mn3O7", "space_group": "P-1", "property": "refractive index and optical absorption", "method": {"name": "r²SCAN+U by independent particles, moved to HSE06's gap, without excitons, local fields, phonons or spin–orbit coupling", "program": "dft", "known_error": "We have no test on magnets, and in our tests on 54 other crystals with direct gaps over 1.2 eV, it missed the refractive index measured below the gap by 3% on average."}, "notes": ["In a magnet one shift for all transitions is crude, and those within an ion's own shell, which colour many such crystals, are missing.", "The onsets share the error of HSE06's gap. In our tests on 44 magnetic insulators of 3d metals, HSE06 missed the measured gap, mostly an edge of absorption, by 0.7 eV on average, and was usually too wide.", "Coordinates of k are in the reciprocal axes of the conventional cell.", "The remaining notes are on the crystal's structure and ground state.", "In our tests on oxides, the gap in r²SCAN with a U missed measured ones by 0.5 eV on average, and was about as often too wide as too narrow.", "r²SCAN+U can choose the wrong magnetic order, or give one to a crystal that really has none."], "caution": "The crystal's structure or ground state is in some doubt; see the notes after the results.", "structure": {"cell": {"a": 6.7, "b": 6.739, "c": 7.552, "alpha": 103.6, "beta": 109.24, "gamma": 111.29}, "sites": [["Na", "2i", 0.1637, 0.1721, 0.4362], ["Na", "2i", 0.2387, 0.3139, 0.0225], ["Mn", "2i", 0.1423, 0.6399, 0.4193], ["Mn", "2i", 0.2793, 0.7808, 0.8584], ["Mn", "2i", 0.4232, 0.9206, 0.279], ["O", "2i", 0.0469, 0.356, 0.2216], ["O", "2i", 0.1132, 0.8006, 0.2536], ["O", "2i", 0.1894, 0.5105, 0.6337], ["O", "2i", 0.2372, 0.9144, 0.6529], ["O", "2i", 0.3703, 0.6816, 0.0635], ["O", "2i", 0.3771, 0.0563, 0.0855], ["O", "2i", 0.4714, 0.7927, 0.4815]], "relaxed_in": "r²SCAN+U (U = 1.7 eV on Mn)", "starting_structure": "a calculated one from the Materials Project"}, "values": {"refractive_index_at_long_wavelengths": 2.16, "electronic_permittivity": 4.65, "refractive_index_at_589_nm": 2.26, "refractive_index_at_589_nm_by_polarisation": {"at 34° from a": 2.03, "at 55° from b": 2.36, "at 14° from c": 2.36}, "birefringence_at_long_wavelengths": 0.283, "birefringence_at_589_nm": 0.332, "abbe_number": 16, "onset_of_direct_absorption_at_1_per_μm_eV": 3.52, "onset_above_band_gap_eV": 0.08, "onset_of_direct_absorption_at_10_per_μm_eV": 4.02, "direct_absorption_at_589_nm_per_μm": 0, "efficiency_of_an_ideal_solar_cell_0.5_μm_thick_by_direct_absorption_percent": 1.2}, "ground_state": {"method": "r²SCAN+U", "program": "dft", "energy_above_hull_meV_per_atom": 0, "magnetic_order": "ferromagnetic", "kind_of_order_is_decided_in_this_method": false}, "notes_on_the_results": {"notes": ["Every transition is moved up by 1.34 eV, which makes the least direct gap 3.46 eV, as in HSE06. The band gap in HSE06 is 3.43 eV, and without phonons nothing is absorbed between the two.", "The transition across r²SCAN+U's least direct gap, at a point near k = (0.22, −0.12, 0.35), is weak: its Kane energy 2|p|²/m is 0.01 eV, as a mean over polarisations. The first transition at that point whose mean Kane energy is 1 eV or more lies 1.58 eV higher.", "Some polarisation reaches 1 per μm at 3.49 eV, and at 3.81 eV all of them do, a spread of 0.32 eV. The first polarisation lies at 43° from c and the last at 33° from b, 85° apart.", "Up to 10 eV, the mean ε₂, smoothed, has peaks of 8.2 at 5.2 eV and 8.1 at 5.9 eV.", "The remaining notes are on the crystal's structure and ground state.", "The magnetic order is undecided, since the lowest states are too close to rank with confidence.", "The gap depends on the order: in r²SCAN+U and on the same k-points, another state, with opposed spins and no net moment, has a gap that is 0.09 eV wider."]}, "run_times": {"this_property": ["HSE06 single point with band energies (24 atoms, 3×3×3 k-mesh, bands at 13 k-points, spin-polarised): 1.8 min on 16 vCPUs (Intel Xeon).", "r²SCAN+U single point with independent-particle optics, 2 runs (24 atoms, 180 k-points, spin-polarised): 87 s (1 k-point for the optics, 63 empty bands) and 39 min (94 empty bands) on 16 vCPUs (AMD EPYC).", "Together these used 11 vCPU-hours."]}}